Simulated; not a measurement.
{"formula": "BaSn2IF5", "space_group": "Pmma", "property": "infrared spectrum", "method": {"name": "r²SCAN, from the harmonic vibrations at Γ and the Born charges", "program": "dft", "known_error": "In our tests of r²SCAN on 200 measured infrared and Raman lines of 41 crystals, half of the frequencies were within 1.6% and nine in ten within 7%, soft ones worst, but no intensity was compared with a measurement."}, "notes": ["By symmetry, the optical modes are 9Ag + 3B1g + 9B2g + 6B3g, seen in Raman spectra alone; 8B1u + 5B2u + 8B3u, seen in infrared spectra alone; and 3Au, seen in neither.", "Only a few kinds of bond are examined in naming a mode's motion, so it may also stretch others.", "The lines are at their harmonic, transverse frequencies, and a negative one is imaginary. Stability away from Γ wasn't calculated. Intensities are areas, averaged over directions and for a mole of the formula as it's written. A relative one has the largest as 100, and is null where symmetry forbids the line. Brackets give the direction of the field that is absorbed. Only the main shares of the kinetic energy are given.", "The values leave out spin–orbit coupling.", "The remaining notes are on the crystal's structure and ground state.", "The gap of a halide in r²SCAN is typically 25 to 35% too narrow, by our tests.", "With spin–orbit coupling a gap in r²SCAN is usually too narrow, so it needn't be nearer the real one than the gap without."], "caution": "Some of these results are doubtful; see the notes after them.", "structure": {"cell": {"a": 9.259, "b": 4.251, "c": 9.384}, "sites": [["Ba", "2e", 0.25, 0, 0.0307], ["Sn", "4j", 0.0386, 0.5, 0.7084], ["I", "2e", 0.25, 0, 0.4233], ["F", "2f", 0.25, 0.5, 0.8372], ["F", "4i", 0.0597, 0, 0.8096], ["F", "4j", 0.0975, 0.5, 0.1159]], "relaxed_in": "r²SCAN", "starting_structure": "a calculated one from the Open Quantum Materials Database"}, "values": {"infrared_active_lines": 21, "strongest_line_cm-1": null, "as_calculated_for_the_unstable_structure": {"strongest_line_cm-1": null, "its_intensity_km_per_mol": null, "total_intensity_km_per_mol": 3293, "highest_polar_longitudinal_frequency_cm-1": 483, "lines": [{"frequency_cm-1": -49, "symmetry": "B2u (∥ b)", "relative_intensity": 100, "raman_active": false, "kinetic_energy": "Sn 56%, F 21%, I 18%", "motion": "stretches Sn–F"}, {"frequency_cm-1": -44, "symmetry": "B1g", "relative_intensity": null, "raman_active": true, "kinetic_energy": "Sn 96%", "motion": "stretches Sn–F"}, {"frequency_cm-1": -43, "symmetry": "B3g", "relative_intensity": null, "raman_active": true, "kinetic_energy": "Sn 87%", "motion": "stretches Sn–F"}, {"frequency_cm-1": -39, "symmetry": "Au", "relative_intensity": null, "raman_active": false, "kinetic_energy": "Sn 96%"}, {"frequency_cm-1": 33, "symmetry": "B3u (∥ a)", "relative_intensity": 27, "raman_active": false, "kinetic_energy": "I 64%, Sn 26%"}, {"frequency_cm-1": 33, "symmetry": "B2g", "relative_intensity": null, "raman_active": true, "kinetic_energy": "I 61%, Sn 21%"}, {"frequency_cm-1": 49, "symmetry": "B3g", "relative_intensity": null, "raman_active": true, "kinetic_energy": "I 88%"}, {"frequency_cm-1": 51, "symmetry": "B2g", "relative_intensity": null, "raman_active": true, "kinetic_energy": "Sn 39%, Ba 28%, I 25%"}, {"frequency_cm-1": 54, "symmetry": "Ag", "relative_intensity": null, "raman_active": true, "kinetic_energy": "I 66%, Ba 20%"}, {"frequency_cm-1": 55, "symmetry": "B2u (∥ b)", "relative_intensity": 2, "raman_active": false, "kinetic_energy": "I 60%, Ba 25%"}, {"frequency_cm-1": 59, "symmetry": "B2g", "relative_intensity": null, "raman_active": true, "kinetic_energy": "Sn 78%"}, {"frequency_cm-1": 60, "symmetry": "Ag", "relative_intensity": null, "raman_active": true, "kinetic_energy": "Sn 34%, I 32%, Ba 26%"}, {"frequency_cm-1": 66, "symmetry": "B1u (∥ c)", "relative_intensity": 9, "raman_active": false, "kinetic_energy": "I 74%"}, {"frequency_cm-1": 70, "symmetry": "B3u (∥ a)", "relative_intensity": 0, "raman_active": false, "kinetic_energy": "Sn 53%, F 35%"}, {"frequency_cm-1": 72, "symmetry": "B3g", "relative_intensity": null, "raman_active": true, "kinetic_energy": "Ba 66%, F 25%"}, {"frequency_cm-1": 87, "symmetry": "Ag", "relative_intensity": null, "raman_active": true, "kinetic_energy": "Sn 73%, F 25%"}, {"frequency_cm-1": 90, "symmetry": "B3u (∥ a)", "relative_intensity": 16, "raman_active": false, "kinetic_energy": "F 78%"}, {"frequency_cm-1": 93, "symmetry": "B3u (∥ a)", "relative_intensity": 0, "raman_active": false, "kinetic_energy": "Ba 60%, Sn 33%"}, {"frequency_cm-1": 98, "symmetry": "B1u (∥ c)", "relative_intensity": 2, "raman_active": false, "kinetic_energy": "Sn 74%, F 23%"}, {"frequency_cm-1": 102, "symmetry": "B2g", "relative_intensity": null, "raman_active": true, "kinetic_energy": "Ba 44%, F 31%, Sn 24%"}, {"frequency_cm-1": 117, "symmetry": "B3g", "relative_intensity": null, "raman_active": true, "kinetic_energy": "F 72%, Ba 24%", "motion": "stretches Sn–F"}, {"frequency_cm-1": 128, "symmetry": "Ag", "relative_intensity": null, "raman_active": true, "kinetic_energy": "Ba 47%, Sn 37%"}, {"frequency_cm-1": 137, "symmetry": "B1u (∥ c)", "relative_intensity": 1, "raman_active": false, "kinetic_energy": "F 88%"}, {"frequency_cm-1": 140, "symmetry": "B2u (∥ b)", "relative_intensity": 80, "raman_active": false, "kinetic_energy": "F 52%, Ba 44%"}, {"frequency_cm-1": 142, "symmetry": "B1u (∥ c)", "relative_intensity": 7, "raman_active": false, "kinetic_energy": "Ba 53%, Sn 29%, F 18%"}, {"frequency_cm-1": 142, "symmetry": "Au", "relative_intensity": null, "raman_active": false, "kinetic_energy": "F 96%", "motion": "stretches Sn–F"}, {"frequency_cm-1": 146, "symmetry": "B1g", "relative_intensity": null, "raman_active": true, "kinetic_energy": "F 96%", "motion": "stretches Sn–F"}, {"frequency_cm-1": 147, "symmetry": "B2g", "relative_intensity": null, "raman_active": true, "kinetic_energy": "F 88%"}, {"frequency_cm-1": 179, "symmetry": "B3u (∥ a)", "relative_intensity": 56, "raman_active": false, "kinetic_energy": "F 83%"}, {"frequency_cm-1": 181, "symmetry": "Ag", "relative_intensity": null, "raman_active": true, "kinetic_energy": "F 90%"}, {"frequency_cm-1": 207, "symmetry": "B1u (∥ c)", "relative_intensity": 4, "raman_active": false, "kinetic_energy": "F 83%, Sn 16%"}, {"frequency_cm-1": 213, "symmetry": "B3u (∥ a)", "relative_intensity": 33, "raman_active": false, "kinetic_energy": "F 89%", "motion": "stretches Sn–F"}, {"frequency_cm-1": 215, "symmetry": "B2g", "relative_intensity": null, "raman_active": true, "kinetic_energy": "F 87%", "motion": "stretches Sn–F"}, {"frequency_cm-1": 218, "symmetry": "Ag", "relative_intensity": null, "raman_active": true, "kinetic_energy": "F 90%"}, {"frequency_cm-1": 222, "symmetry": "B1u (∥ c)", "relative_intensity": 2, "raman_active": false, "kinetic_energy": "F 96%"}, {"frequency_cm-1": 227, "symmetry": "Ag", "relative_intensity": null, "raman_active": true, "kinetic_energy": "F 95%"}, {"frequency_cm-1": 230, "symmetry": "B2g", "relative_intensity": null, "raman_active": true, "kinetic_energy": "F 86%"}, {"frequency_cm-1": 244, "symmetry": "B3g", "relative_intensity": null, "raman_active": true, "kinetic_energy": "F 94%"}, {"frequency_cm-1": 244, "symmetry": "B2u (∥ b)", "relative_intensity": 4, "raman_active": false, "kinetic_energy": "F 99%"}, {"frequency_cm-1": 253, "symmetry": "B3u (∥ a)", "relative_intensity": 0, "raman_active": false, "kinetic_energy": "F 95%", "motion": "stretches Sn–F"}, {"frequency_cm-1": 265, "symmetry": "B2g", "relative_intensity": null, "raman_active": true, "kinetic_energy": "F 92%", "motion": "stretches Sn–F"}, {"frequency_cm-1": 279, "symmetry": "B1g", "relative_intensity": null, "raman_active": true, "kinetic_energy": "F 100%"}, {"frequency_cm-1": 283, "symmetry": "B1u (∥ c)", "relative_intensity": 90, "raman_active": false, "kinetic_energy": "F 84%"}, {"frequency_cm-1": 287, "symmetry": "Au", "relative_intensity": null, "raman_active": false, "kinetic_energy": "F 100%"}, {"frequency_cm-1": 288, "symmetry": "Ag", "relative_intensity": null, "raman_active": true, "kinetic_energy": "F 88%"}, {"frequency_cm-1": 291, "symmetry": "B3g", "relative_intensity": null, "raman_active": true, "kinetic_energy": "F 98%"}, {"frequency_cm-1": 293, "symmetry": "B2u (∥ b)", "relative_intensity": 0, "raman_active": false, "kinetic_energy": "F 98%"}, {"frequency_cm-1": 389, "symmetry": "B3u (∥ a)", "relative_intensity": 27, "raman_active": false, "kinetic_energy": "F 90%", "motion": "stretches Sn–F"}, {"frequency_cm-1": 394, "symmetry": "B2g", "relative_intensity": null, "raman_active": true, "kinetic_energy": "F 87%", "motion": "stretches Sn–F"}, {"frequency_cm-1": 446, "symmetry": "B1u (∥ c)", "relative_intensity": 43, "raman_active": false, "kinetic_energy": "F 91%", "motion": "stretches Sn–F"}, {"frequency_cm-1": 462, "symmetry": "Ag", "relative_intensity": null, "raman_active": true, "kinetic_energy": "F 87%", "motion": "stretches Sn–F"}]}}, "ground_state": {"method": "r²SCAN", "program": "dft", "energy_above_hull_meV_per_atom": 0, "magnetic_order": "none"}, "notes_on_the_results": {"notes": ["The mode at 49i cm⁻¹ would give the strongest line if its frequency were real. The second strongest line, at 283 cm⁻¹, is 90% as strong as the strongest, so a small error could make them change places. No line or strength counts as a value, since the structure is unstable.", "The Born charges, as means over directions and each element's atoms, are 2.95 for Ba, 3.40 for Sn, −1.70 for I and −1.61 for F. A line's dipole needn't follow from the mean Born charges, since their principal values run from 2.50 to 3.57 for Ba, from −2.13 to −1.18 for I and from −2.81 to −0.74 for F.", "An imaginary frequency means that in r²SCAN the crystal would distort along that vibration. Moving the atoms along the vibration at 49i cm⁻¹ would lower the space group to Pma2."]}, "run_times": {"this_property": ["r²SCAN DFPT Γ-point phonons, permittivity and Born charges with their ground state (18 atoms, 40 k-points, further k-points of its own for the field's response): 76 s on 16 vCPUs (AMD EPYC)."]}}